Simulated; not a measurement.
{"formula": "La2ScGe2", "space_group": "Immm", "property": "electric field gradients and quadrupole couplings", "method": {"name": "r²SCAN", "program": "dft", "known_error": "In our tests on 74 crystals, none a known magnet or with a U, 83 quadrupole couplings lay typically 10% from the measured ones, but small ones can be far off, and in four salts with nearly degenerate d orbitals Fe's Mössbauer splittings were mostly 1.6 to 3 times too large."}, "notes": ["The gradients are for atoms at rest. Vzz is the tensor's principal value of largest size. A coupling is the size of eQVzz/h, for the isotope's tabulated quadrupole moment Q (Stone, IAEA, INDC(NDS)-0833, 2021).", "The gradients are those of the magnetic state, whose order, uneven filling of the orbitals or slight distortion can give a site a gradient or an asymmetry that the structure's symmetry forbids. Where it makes a site's atoms differ, the largest is given. An NQR line leaves out the hyperfine field of that order, which would split it.", "The remaining notes are on the crystal's structure and ground state.", "r²SCAN can give a metal moments that are too large, or that the real one lacks, and can choose the wrong order."], "caution": "Some of these results are doubtful; see the notes after them.", "structure": {"cell": {"a": 4.34, "b": 6.31, "c": 9.694}, "sites": [["La", "4i", 0, 0, 0.2983], ["Sc", "2b", 0, 0.5, 0.5], ["Ge", "4g", 0, 0.2786, 0]], "relaxed_in": "r²SCAN", "starting_structure": "a calculated one from the Alexandria database"}, "values": {"sites": {"La": {"Vzz_1e21_V_per_m2": -4.34, "asymmetry": 0.05, "isotope": "139La", "quadrupole_coupling_size_MHz": 21.6, "highest_NQR_line_MHz": 4.64}, "Sc": {"Vzz_1e21_V_per_m2": 3.48, "asymmetry": 0.27, "Vzz_axis": "along c", "isotope": "45Sc", "quadrupole_coupling_size_MHz": 18.5, "highest_NQR_line_MHz": 3.93}, "Ge": {"Vzz_1e21_V_per_m2": 12.2, "asymmetry": 0.52, "isotope": "73Ge", "quadrupole_coupling_size_MHz": 57.6, "highest_NQR_line_MHz": 9.39}}}, "ground_state": {"method": "r²SCAN", "program": "dft", "energy_above_hull_meV_per_atom": 68, "magnetic_order": "antiferromagnetic"}, "notes_on_the_results": {"notes": ["At La and Ge, a coarser mesh of k-points may change the gradient by up to a quarter, or by 0.04 × 10²¹ V/m² where it is small.", "The remaining notes are on the crystal's structure and ground state.", "Another structure of this formula, one from Alexandria in space group P4/mbm, lies 7 meV per atom below the crystal.", "In its magnetic order, a distortion shifts atoms by up to 0.01 Å, which is averaged out in the structure that is given."]}, "run_times": {"this_property": ["r²SCAN single point with electric field gradients, 2 runs (10 atoms, spin-polarised): 2.0 min (800 k-points) and 3.7 min (1,680 k-points) on 16 vCPUs (AMD EPYC)."]}}